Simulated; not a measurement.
{"formula": "C13H11Br2NO3S2", "space_group": "P-1", "property": "Bader charges", "method": {"name": "r²SCAN+rVV10, with Bader's analysis of the density", "program": "our DFT code", "known_error": "In our tests on over 100 crystals, our DFT code's and VASP's mean charges of an element differed by 0.01 e in the median, and by about 0.3 e at most, in perchlorates, where our DFT code's match a calculation with all the electrons."}, "notes": ["Sites are numbered by element in the order of the structure's list, and are given only where an element's atoms differ by 0.05 e or more.", "A Bader charge is not an oxidation state: in a salt it's usually smaller, and in an alloy it also counts how the atoms share the space.", "Our own script averages the atoms' charges, and gives any maximum of the density on a bond between two like atoms of a non-metal or metalloid to those atoms."], "caution": "The crystal's structure or ground state is in some doubt; see the notes after the results.", "structure": {"cell": {"a": 8.968, "b": 9.378, "c": 9.566, "alpha": 71.64, "beta": 81.48, "gamma": 86.62}, "sites": [["C", "2i", 0.0447, 0.2038, 0.4045], ["C", "2i", 0.0853, 0.7338, 0.0808], ["C", "2i", 0.1344, 0.867, 0.0953], ["C", "2i", 0.1427, 0.6839, 0.9615], ["C", "2i", 0.1737, 0.1359, 0.4864], ["C", "2i", 0.253, 0.7677, 0.8541], ["C", "2i", 0.2477, 0.951, 0.984], ["C", "2i", 0.2967, 0.0869, 1.0007], ["C", "2i", 0.3062, 0.8981, 0.8648], ["C", "2i", 0.3076, 0.0867, 0.4001], ["C", "2i", 0.3947, 0.1925, 0.9106], ["C", "2i", 0.4148, 0.6267, 0.2706], ["C", "2i", 0.4293, 0.3202, 0.9581], ["H", "2i", -0.0518, 0.2266, 0.4784], ["H", "2i", -0.0129, 0.8682, 0.6564], ["H", "2i", -0.0122, 0.8747, 0.2701], ["H", "2i", 0.0823, 0.3097, 0.3208], ["H", "2i", 0.1036, 0.5806, 0.9526], ["H", "2i", 0.2475, 0.1114, 0.1013], ["H", "2i", 0.2738, -0.0062, 0.3658], ["H", "2i", 0.3445, 0.1775, 0.2987], ["H", "2i", 0.3919, 0.9603, 0.7793], ["H", "2i", 0.3983, 0.0497, 0.4675], ["H", "2i", 0.4236, 0.4977, 0.126], ["O", "2i", 0.0833, 0.9196, 0.2076], ["O", "2i", 0.1706, 0.1194, 0.6192], ["O", "2i", 0.3704, 0.3482, 0.0713], ["N", "2i", 0.4614, 0.5924, 0.143], ["S", "2i", 0.2966, 0.5294, 0.4111], ["S", "2i", 0.4946, 0.2108, 0.7347], ["Br", "2i", 0.0612, 0.3842, 0.7718], ["Br", "2i", 0.3262, 0.7013, 0.6881]], "relaxed_in": "r²SCAN+rVV10", "starting_structure": "a measured one from the Crystallography Open Database"}, "values": {"mean_charges_e": {"C": 0.21, "H": 0.17, "O": -1.23, "N": -1.34, "S": 0.25, "Br": -0.06}, "charges_of_unlike_sites_e": {"C1": -0.08, "C2": -0.08, "C3": 0.67, "C4": 0.05, "C5": 1.0, "C6": -0.09, "C7": 0.03, "C8": 0.03, "C9": 0.03, "C10": -0.08, "C11": -0.21, "C12": 0.0, "C13": 1.5, "H1": 0.05, "H2": 0.06, "H3": 0.66, "H4": 0.08, "H5": 0.1, "H6": 0.12, "H7": 0.06, "H8": 0.09, "H9": 0.07, "H10": 0.03, "H11": 0.54, "S1": 0.22, "S2": 0.27}, "mean_basin_volumes_Å3": {"C": 9.5, "H": 5.5, "O": 17.2, "N": 12.9, "S": 29.3, "Br": 34.0}}, "ground_state": {"method": "r²SCAN+rVV10", "program": "our DFT code", "energy_above_hull_meV_per_atom": 264, "magnetic_order": "none"}, "notes_on_the_results": {"notes": ["The remaining notes are on the crystal's structure and ground state.", "In our tests on crystals of molecules, so narrow a gap in r²SCAN+rVV10 was typically 25 to 40% narrower than HSE06's, which may itself be too narrow."]}, "run_times": {"this_property": ["Our DFT code, r²SCAN+rVV10 single point with Bader charges (64 atoms, 60 k-points): 77 s on 16 vCPUs (Intel Xeon)."]}}